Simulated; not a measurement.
{"formula": "Hf15SiO32", "space_group": "P1", "property": "Bader charges", "method": {"name": "r²SCAN, with Bader's analysis of the density", "program": "our DFT code", "known_error": "In our tests on over 100 crystals, our DFT code's and VASP's mean charges of an element differed by 0.01 e in the median, and by about 0.3 e at most, in perchlorates, where our DFT code's match a calculation with all the electrons."}, "notes": ["Sites are numbered by element in the order of the structure's list, and are given only where an element's atoms differ by 0.05 e or more.", "A Bader charge is not an oxidation state: in a salt it's usually smaller, and in an alloy it also counts how the atoms share the space.", "Our own script averages the atoms' charges, and gives any maximum of the density on a bond between two like atoms of a non-metal or metalloid to those atoms.", "The values leave out spin–orbit coupling.", "The remaining notes are on the crystal's structure and ground state.", "The gap in r²SCAN is typically 20 to 30% too narrow, by our tests."], "structure": {"cell": {"a": 7.356, "b": 7.421, "c": 10.188, "alpha": 84.07, "beta": 82.78, "gamma": 87.62}, "sites": [["Hf", "1a", 0, 0, 0], ["Hf", "1a", -0.0006, 0.0098, 0.5007], ["Hf", "1a", 0.1646, 0.2599, 0.2255], ["Hf", "1a", 0.2062, 0.7185, 0.2236], ["Hf", "1a", 0.2141, 0.7154, 0.7201], ["Hf", "1a", 0.4454, 0.0586, 0.5087], ["Hf", "1a", 0.4576, 0.0509, 0.9974], ["Hf", "1a", 0.4913, 0.5154, 0.4988], ["Hf", "1a", 0.5007, 0.5086, 0.0012], ["Hf", "1a", 0.6674, 0.7605, 0.7286], ["Hf", "1a", 0.6682, 0.7609, 0.2277], ["Hf", "1a", 0.7041, 0.2176, 0.229], ["Hf", "1a", 0.7268, 0.2248, 0.7305], ["Hf", "1a", 0.962, 0.5488, 0.5027], ["Hf", "1a", 0.962, 0.5395, 0.9955], ["Si", "1a", 0.1577, 0.2461, 0.7464], ["O", "1a", 0.0075, 0.2843, 0.609], ["O", "1a", 0.049, 0.8039, 0.3862], ["O", "1a", 0.0609, 0.7846, 0.8911], ["O", "1a", 0.1051, 0.4745, 0.3293], ["O", "1a", 0.1157, 0.4488, 0.814], ["O", "1a", 0.1955, 0.9807, 0.6357], ["O", "1a", 0.1987, 0.9925, 0.1304], ["O", "1a", 0.2229, 0.5163, 0.084], ["O", "1a", 0.2234, 0.5736, 0.5607], ["O", "1a", 0.2428, 0.1093, 0.3911], ["O", "1a", 0.2459, 0.1166, 0.8811], ["O", "1a", 0.3737, 0.2655, 0.6462], ["O", "1a", 0.4224, 0.6547, 0.3251], ["O", "1a", 0.4227, 0.6527, 0.8322], ["O", "1a", 0.4414, 0.2481, 0.1382], ["O", "1a", 0.4709, 0.7755, 0.0837], ["O", "1a", 0.4828, 0.7824, 0.5898], ["O", "1a", 0.5519, 0.2968, 0.3998], ["O", "1a", 0.5676, 0.2931, 0.8959], ["O", "1a", 0.6005, 0.975, 0.3344], ["O", "1a", 0.6185, 0.974, 0.8332], ["O", "1a", 0.6974, 0.4808, 0.6335], ["O", "1a", 0.7011, 0.4907, 0.1359], ["O", "1a", 0.7207, 0.0497, 0.5872], ["O", "1a", 0.7249, 0.0194, 0.0874], ["O", "1a", 0.7443, 0.613, 0.3932], ["O", "1a", 0.7503, 0.6016, 0.889], ["O", "1a", 0.9171, 0.167, 0.3364], ["O", "1a", 0.9313, 0.7555, 0.635], ["O", "1a", 0.9439, 0.152, 0.8278], ["O", "1a", 0.943, 0.7442, 0.133], ["O", "1a", 0.9701, 0.2688, 0.086]], "relaxed_in": "r²SCAN", "starting_structure": "a calculated one from the Open Quantum Materials Database"}, "values": {"mean_charges_e": {"Hf": 2.73, "Si": 3.28, "O": -1.38}, "charges_of_unlike_sites_e": {"O1": -1.49, "O2": -1.33, "O3": -1.35, "O4": -1.33, "O5": -1.52, "O6": -1.37, "O7": -1.39, "O8": -1.39, "O9": -1.33, "O10": -1.33, "O11": -1.48, "O12": -1.51, "O13": -1.33, "O14": -1.34, "O15": -1.39, "O16": -1.39, "O17": -1.38, "O18": -1.34, "O19": -1.33, "O20": -1.34, "O21": -1.34, "O22": -1.4, "O23": -1.39, "O24": -1.39, "O25": -1.39, "O26": -1.34, "O27": -1.34, "O28": -1.34, "O29": -1.38, "O30": -1.44, "O31": -1.39, "O32": -1.39}, "mean_basin_volumes_Å3": {"Hf": 9.9, "Si": 3.0, "O": 12.4}}, "ground_state": {"method": "r²SCAN", "program": "our DFT code", "energy_above_hull_meV_per_atom": 52, "magnetic_order": "none"}, "run_times": {"this_property": ["Our DFT code, r²SCAN single point with Bader charges (48 atoms, 72 k-points): 1.9 min on 16 vCPUs (AMD EPYC)."]}}